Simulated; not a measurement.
{"formula": "CsCu3O2", "space_group": "P-3m1", "property": "effective masses", "method": {"name": "r²SCAN without spin–orbit coupling or phonons, as the bare bands' conductivity masses, averaged over each edge's carriers at 300 K", "program": "Our DFT code and BoltzTraP2 26.3.1", "known_error": "In our tests against HSE06 with spin–orbit coupling, r²SCAN's mean masses were 8% off for the electrons of 12 semiconductors and 13% off for the holes of nine, which were mostly too light."}, "notes": ["A carrier's mass is the harmonic mean over directions.", "The distance to the next band is the least at one k-point, among the states within 0.1 eV of the edge.", "The remaining notes are on the crystal's structure and ground state.", "r²SCAN puts Cu's and Ag's filled d levels too high, so such a compound's gap is typically 0.8 to 1.5 eV too narrow, and can close."], "caution": "Some of these results are doubtful; see the notes after them.", "structure": {"cell": {"a": 5.106, "c": 5.59}, "sites": [["Cs", "1a", 0, 0, 0], ["Cu", "3f", 0.5, 0, 0.5], ["O", "2d", "1/3", "2/3", 0.3047]], "relaxed_in": "r²SCAN", "starting_structure": "a measured one from the Crystallography Open Database"}, "values": {"electron_mass_mₑ": 1.3, "electron_masses_by_direction_mₑ": {"in the ab plane": 0.94, "along c": 3.8}, "electron_density_of_states_mass_mₑ": 2.0, "effective_density_of_conduction_states_at_300_K_per_cm3": 6.8e+19, "conduction_bottom_at": "Γ", "distance_to_the_next_conduction_band_eV": 0.77, "hole_mass_mₑ": 1.2, "hole_masses_by_direction_mₑ": {"in the ab plane": 0.8, "along c": 13}, "hole_density_of_states_mass_mₑ": 2.7, "effective_density_of_valence_states_at_300_K_per_cm3": 1.1e+20, "valence_top_at": "A", "distance_to_the_next_valence_band_eV": 0.0}, "ground_state": {"method": "r²SCAN", "program": "our DFT code", "energy_above_hull_meV_per_atom": 0, "magnetic_order": "none"}, "repeats": [{"of": "a calculation of effective masses", "report": ["Carrier masses, on the structure that our DFT code relaxed, by BoltzTraP2 on VASP's bands in r²SCAN without spin–orbit coupling, whose gap is 1.73 eV. They are averaged over the carriers in all of a band edge's valleys at 300 K, with one relaxation time.", "Electrons, whose edge lies at Γ: 0.95 mₑ in the ab plane and 3.76 along c, with a harmonic mean of 1.26. Their density-of-states mass, with all bands and valleys, is 1.91 mₑ. At the edge's own wavevector, the next band lies 0.84 eV higher. Among the states within 0.1 eV of the edge, that vertical distance falls to about 0.79 eV.", "Holes, whose edge lies at A: 0.80 mₑ in the ab plane and 13.1 along c, with a harmonic mean of 1.17. Their density-of-states mass, with all bands and valleys, is 2.70 mₑ. Two bands meet at the edge.", "Each run chooses its own uniform k-mesh, which here has 486 points, so part of any difference from another run may be the mesh's."], "run_times": {"this_calculation": ["BoltzTraP2, band interpolation and Boltzmann transport (6 atoms, 3 bands, 523 irreducible k-points): 5 s on 4 vCPUs (Intel Xeon)."]}}], "notes_on_the_results": {"notes": ["Two bands meet at the valence top.", "HSE06 puts the conduction bottom at M, so the electrons' masses may differ from these."]}, "run_times": {"this_property": ["Our DFT code, r²SCAN single point with band energies, 4 runs (6 atoms, 100 k-points): from 6 s (bands at 1 k-point) to 13 s (bands at 249 k-points) on 4 vCPUs (AMD EPYC), summing to 38 s.", "Our DFT code, r²SCAN single point with band energies, 2 runs (6 atoms, 100 k-points, bands at 320 k-points): 6 to 7 s each on 16 vCPUs (AMD EPYC).", "BoltzTraP2, band interpolation and Boltzmann transport (6 atoms, 3 bands, 523 irreducible k-points): 5 s on 4 vCPUs (Intel Xeon).", "Together these used 6.3 vCPU-minutes."]}}